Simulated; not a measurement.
{"formula": "Ba2Sn2S5", "space_group": "C2/m", "property": "Mössbauer parameters", "of": {"nucleus": "119Sn"}, "method": {"name": "r²SCAN+rVV10", "program": "dft", "known_error": "These runs use's own PAW data, which differ from the ground state's."}, "notes": ["The parameters are for atoms at rest. Velocities are for the γ ray of 23.87 keV. The splitting has the sign of eQVzz, for the excited level's tabulated quadrupole moment Q of −132 mb (Stone, IAEA, INDC(NDS)-0833, 2021).", "The isomer shift is against CaSnO₃ or SnO₂, from the density at the nucleus by a straight line that is fitted to the measured shifts of 27 sites. How well it ranks similar crystals hasn't been tested.", "Spin–orbit coupling is left out, which can move the gradients at and beside Sn. In our tests it moved some heavy elements' by next to nothing, and Bi's in Bi₂Se₃ by over half."], "caution": "The crystal's structure or ground state is in some doubt; see the notes after the results.", "values": {"sites": {"Sn": {"isomer_shift_mm_per_s": 2.48, "quadrupole_splitting_mm_per_s": 1.74, "Vzz_1e21_V_per_m2": -20.2, "asymmetry": 0.49, "Vzz_axis": "at 22° to its shortest bond (to S)"}}}, "structure": {"cell": {"a": 14.063, "b": 5.562, "c": 7.125, "beta": 114.45}, "sites": [["Ba", "4i", 0.3924, 0, 0.6873], ["Sn", "4i", 0.1513, 0, 0.8757], ["S", "2a", 0, 0, 0], ["S", "4i", 0.1514, 0, 0.5348], ["S", "4i", 0.3473, 0, 0.1098]], "relaxed_in": "r²SCAN+rVV10", "starting_structure": "a calculated one from the Alexandria database"}, "ground_state": {"method": "r²SCAN+rVV10", "program": "dft", "energy_above_hull_meV_per_atom": 115, "magnetic_order": "none"}, "notes_on_the_results": {"notes": ["By Löwdin's projections in the DFT code, Sn's valence shell holds 1.49 s and 1.87 p electrons, of which the p orbital along the axis of Vzz holds 0.70 electrons, and the two across it 0.58 each on average. These counts move charge from anions to cations, so they compare only between sites with like neighbours, and to about 0.03 electron. In our tests an imbalance of under 0.2 electron followed the gradient poorly. In a few test crystals an s electron was worth about +3.6 mm/s of shift, and a p electron −0.4.", "The remaining notes are on the crystal's structure and ground state.", "The ground state's bands, in r²SCAN+rVV10, touch or overlap only slightly, and that functional can close a real gap."]}, "run_times": {"this_property": ["r²SCAN+rVV10 single point with electric field gradients (9 atoms, 1,620 k-points): 2.5 min on 4 vCPUs (Intel Xeon).", "r²SCAN+rVV10 single point with electric field gradients on a coarser k-mesh as a check (9 atoms, 800 k-points): 41 s on 4 vCPUs (Intel Xeon).", "r²SCAN+rVV10 single point (9 atoms, 160 k-points): 26 s on 4 vCPUs (AMD EPYC).", "Together these used 15 vCPU-minutes."]}}